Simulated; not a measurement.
{"formula": "BaCa3Br8", "space_group": "R-3m", "property": "refractive index and optical absorption", "method": {"name": "r²SCAN+rVV10 by independent particles, moved to HSE06's gap, without excitons, local fields, phonons or spin–orbit coupling", "program": "dft", "known_error": "In our tests on 54 crystals with direct gaps over 1.2 eV, it missed the refractive index measured below the gap by 3% on average, while Abbe numbers were about a quarter too high, and absorption near the edge was often only half the measured."}, "notes": ["Local fields would lower the index and the absorption most for light polarised perpendicular to its layers. In our tests on four layered semiconductors, that index less the one within the layers was 0.2 to 0.6 too high, so a large birefringence may be half the real one, and a small one many times too small or of the wrong sign.", "The onsets rest on HSE06's gap, which is too narrow in such halides, and leave out excitons, which lower a real edge and so take back part of that error. In our tests on five, that gap lay from 1.5 eV under the measured edge of absorption to 0.3 above it.", "The remaining notes are on the crystal's structure and ground state.", "The gap of a halide in r²SCAN+rVV10 is typically 25 to 35% too narrow, by our tests."], "caution": "Some of these results are doubtful; see the notes after them.", "values": {"refractive_index_at_long_wavelengths": 1.76, "electronic_permittivity": 3.1, "refractive_index_at_589_nm": 1.79, "refractive_index_at_589_nm_by_polarisation": {"across c": 1.81, "along c": 1.77}, "birefringence_at_long_wavelengths": 0.036, "birefringence_at_589_nm": 0.038, "abbe_number": 35, "onset_of_direct_absorption_at_1_per_μm_eV": 5.9, "onset_above_band_gap_eV": 0.41, "onset_of_direct_absorption_at_10_per_μm_eV": 6.24, "direct_absorption_at_589_nm_per_μm": 0, "efficiency_of_an_ideal_solar_cell_0.5_μm_thick_by_direct_absorption_percent": 0.0}, "structure": {"cell": {"a": 8.888, "c": 18.069}, "sites": [["Ba", "3a", 0, 0, 0], ["Ca", "9e", 0.5, 0, 0], ["Br", "6c", 0, 0, 0.248], ["Br", "18h", 0.1526, 0.8474, 0.5829]], "relaxed_in": "r²SCAN+rVV10", "starting_structure": "a calculated one from the Alexandria database"}, "ground_state": {"method": "r²SCAN+rVV10", "program": "dft", "energy_above_hull_meV_per_atom": 55, "magnetic_order": "none"}, "notes_on_the_results": {"notes": ["Every transition is moved up by 0.74 eV, which makes the least direct gap 5.49 eV, as in HSE06. That is also its band gap.", "The transition across r²SCAN+rVV10's least direct gap, at Γ, is weak: its Kane energy 2|p|²/m is 0.04 eV, as a mean over polarisations (0.06 across c and 0.00 along c). That is summed over the 2 transitions within about 0.03 eV of the lowest. The first transition at that point whose mean Kane energy is 1 eV or more lies 0.37 eV higher.", "Direct absorption that is under 1 per μm, but can still matter in a thick piece, begins at the least direct gap of 5.49 eV.", "Some polarisation reaches 1 per μm at 5.63 eV, and at 6.02 eV all of them do, a spread of 0.39 eV. By axis, it is first reached at 6.02 eV across c and 5.63 eV along c.", "Up to 12 eV, the mean ε₂, smoothed by 0.1 eV, has peaks of 4.3 at 7.3 eV and 5.8 at 8.7 eV.", "Spin–orbit coupling, which is left out, narrows the band gap by 0.08 eV, and may move the onsets by as much."]}, "run_times": {"this_property": ["HSE06 single point with band energies (12 atoms, 16 k-points, bands at 2 k-points): 15 s on 16 vCPUs (Intel Xeon).", "r²SCAN+rVV10 single point with independent-particle optics (12 atoms, 50 k-points, 139 bands, k·p interpolation between the k-points): 77 s on 4 vCPUs (Intel Xeon).", "r²SCAN+rVV10 single point with independent-particle optics (12 atoms, 50 k-points, 1 k-point for the optics, 58 empty bands): 37 s on 4 vCPUs (Intel Xeon).", "Together these used 12 vCPU-minutes."]}}